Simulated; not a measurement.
{"material": "amorphous La₀.₈Hf₀.₂O₀.₉₇N₀.₄₂ on 4H-SiC", "family": "amorphous insulators on GaN and silicon carbide", "design": {"channel": "4H-SiC", "host": "La", "guest": "Hf", "share": 0.2, "nitrogen": 0.3}, "what": "one periodic stack of partly crystallised La₀.₈Hf₀.₂O₀.₉₇N₀.₄₂ and 4H-SiC(0001), with two interfaces", "formula": "Hf7La28C120H24N18O41Si120", "method": "Quenched from the melt with the learned potential PET-MAD, and partly relaxed in r²SCAN with the channel's inner planes held. The barriers use this stack's line-up, HSE06 edges for the channel, and dielectric-dependent PBE0 edges for the vibrating glass. The channel is two mirrored halves, whose backs are capped with hydrogen and face each other across a gap.", "check_against_measurements": {"summary": "Barriers for holes were compared with 18 photoemission values from three groups, mostly of simple oxides on GaN. A change of insulator within one group's values was 0.63 eV off, against 1.03 eV for predicting no change, but among the metal oxides alone it was hardly better than predicting no change. Barriers for electrons failed the same check (1.6 eV off, no better than no change), and oxynitrides, the interface's own dipole and the other properties are unchecked.", "properties": {"barrier for holes": {"bar": "missed, with an error in a change of 0.63 eV, where 0.5 was allowed and predicting no change gives 1.03", "least_change_taken_as_resolved": "0.65 eV"}}, "failed": {"barrier for electrons": "an error in a change of 1.63 eV, against a bar of 0.50 and 1.60 for predicting no change"}}, "known_limit": "Against 12 measured cases on GaN and SiC, ten of this method's conduction edges were within about 0.8 eV, as often high as low. MgO's was about 3 eV too low, and that of an oxide of Al and Ti 1.5 eV too high. So a change in the barrier for electrons between insulators was no better than predicting none.", "caveats": ["By our own rule, a cell is partly crystallised if its cations' strongest Bragg peak is over half a perfect crystal's. Glassy ones have 0.15 to 0.4 of it, and some lie between.", "The hybrid's gaps of these glasses can miss those of real films by about 2 eV either way. Silica's is 9.9 eV against a measured 8.9 (Afanas'ev and Stesmans, 2000), and MgO's barriers on GaN are 2.3 eV for holes and 0.1 for electrons, against a measured 1.2 and 2.8 (Supardan and colleagues, 2019)."], "quench_ps": 13.8, "partly_crystallised": true, "strongest_bragg_peak_of_the_cations": 0.52, "barriers_ev": {"electrons": -0.288, "holes": 0.512}, "r2scan_gap_at_one_k_point_ev": 1.924, "largest_force_left_ev_angstrom": 0.174, "structure_from_learned_potential": {"lattice_angstrom": [[9.228, 5.328, 0.0], [-9.228, 5.328, 0.0], [0.0, 0.0, 45.704]], "sites_fractional": [["Si", 0.9958, 0.4982, 0.6007], ["Si", 0.1676, 0.8364, 0.6028], ["Si", 0.9976, 0.0009, 0.6013], ["Si", 0.1651, 0.3323, 0.6003], ["Si", 0.33, 0.6639, 0.6007], ["Si", 0.3347, 0.1706, 0.6015], ["Si", 0.5034, 0.5042, 0.6042], ["Si", 0.6652, 0.8349, 0.5951], ["Si", 0.5183, 0.9973, 0.6016], ["Si", 0.6639, 0.333, 0.6002], ["Si", 0.8398, 0.6712, 0.5992], ["Si", 0.8312, 0.1695, 0.5926], ["C", 0.1643, 0.6672, 0.5874], ["C", 0.3414, 0.0012, 0.5894], ["C", 0.1656, 0.166, 0.5866], ["C", 0.3338, 0.4994, 0.5873], ["C", 0.4964, 0.8277, 0.5846], ["C", 0.5, 0.3371, 0.5869], ["C", 0.6695, 0.6684, 0.5867], ["C", 0.8322, 0.0013, 0.5847], ["C", 0.6656, 0.1694, 0.5843], ["C", 0.8315, 0.4997, 0.586], ["C", 0.0044, 0.838, 0.586], ["C", 0.0014, 0.3356, 0.5851], ["Si", 0.166, 0.6671, 0.5455], ["Si", 0.3349, 0.0001, 0.5463], ["Si", 0.167, 0.1664, 0.5452], ["Si", 0.3338, 0.4994, 0.5456], ["Si", 0.4985, 0.832, 0.5438], ["Si", 0.4995, 0.3343, 0.5455], ["Si", 0.6665, 0.6662, 0.5446], ["Si", 0.8334, 0.9999, 0.5433], ["Si", 0.6656, 0.1673, 0.5436], ["Si", 0.8331, 0.5, 0.5448], ["Si", 0.0018, 0.8345, 0.545], ["Si", 0.0007, 0.3343, 0.5438], ["C", 0.1667, 0.5, 0.5309], ["C", 0.3333, 0.8333, 0.5309], ["C", 0.1667, 1.0, 0.5309], ["C", 0.3333, 0.3333, 0.5309], ["C", 0.5, 0.6667, 0.5309], ["C", 0.5, 0.1667, 0.5309], ["C", 0.6667, 0.5, 0.5309], ["C", 0.8333, 0.8333, 0.5309], ["C", 0.6667, 1.0, 0.5309], ["C", 0.8333, 0.3333, 0.5309], ["C", 0.0, 0.6667, 0.5309], ["C", 0.0, 0.1667, 0.5309], ["Si", 0.1667, 0.5, 0.4894], ["Si", 0.3333, 0.8333, 0.4894], ["Si", 0.1667, 1.0, 0.4894], ["Si", 0.3333, 0.3333, 0.4894], ["Si", 0.5, 0.6667, 0.4894], ["Si", 0.5, 0.1667, 0.4894], ["Si", 0.6667, 0.5, 0.4894], ["Si", 0.8333, 0.8333, 0.4894], ["Si", 0.6667, 1.0, 0.4894], ["Si", 0.8333, 0.3333, 0.4894], ["Si", 0.0, 0.6667, 0.4894], ["Si", 0.0, 0.1667, 0.4894], ["C", 0.1667, 0.6667, 0.4756], ["C", 0.3333, 0.0, 0.4756], ["C", 0.1667, 0.1667, 0.4756], ["C", 0.3333, 0.5, 0.4756], ["C", 0.5, 0.8333, 0.4756], ["C", 0.5, 0.3333, 0.4756], ["C", 0.6667, 0.6667, 0.4756], ["C", 0.8333, 0.0, 0.4756], ["C", 0.6667, 0.1667, 0.4756], ["C", 0.8333, 0.5, 0.4756], ["C", 0.0, 0.8333, 0.4756], ["C", 0.0, 0.3333, 0.4756], ["Si", 0.1667, 0.6667, 0.4343], ["Si", 0.3333, 0.0, 0.4343], ["Si", 0.1667, 0.1667, 0.4343], ["Si", 0.3333, 0.5, 0.4343], ["Si", 0.5, 0.8333, 0.4343], ["Si", 0.5, 0.3333, 0.4343], ["Si", 0.6667, 0.6667, 0.4343], ["Si", 0.8333, 0.0, 0.4343], ["Si", 0.6667, 0.1667, 0.4343], ["Si", 0.8333, 0.5, 0.4343], ["Si", 0.0, 0.8333, 0.4343], ["Si", 0.0, 0.3333, 0.4343], ["C", 1.0, 0.5, 0.4207], ["C", 0.1667, 0.8333, 0.4207], ["C", 0.0, 0.0, 0.4207], ["C", 0.1667, 0.3333, 0.4207], ["C", 0.3333, 0.6667, 0.4207], ["C", 0.3333, 0.1667, 0.4207], ["C", 0.5, 0.5, 0.4207], ["C", 0.6667, 0.8333, 0.4207], ["C", 0.5, 1.0, 0.4207], ["C", 0.6667, 0.3333, 0.4207], ["C", 0.8333, 0.6667, 0.4207], ["C", 0.8333, 0.1667, 0.4207], ["Si", 1.0, 0.5, 0.3792], ["Si", 0.1667, 0.8333, 0.3792], ["Si", 0.0, 0.0, 0.3792], ["Si", 0.1667, 0.3333, 0.3792], ["Si", 0.3333, 0.6667, 0.3792], ["Si", 0.3333, 0.1667, 0.3792], ["Si", 0.5, 0.5, 0.3792], ["Si", 0.6667, 0.8333, 0.3792], ["Si", 0.5, 1.0, 0.3792], ["Si", 0.6667, 0.3333, 0.3792], ["Si", 0.8333, 0.6667, 0.3792], ["Si", 0.8333, 0.1667, 0.3792], ["C", 0.1667, 0.6667, 0.3654], ["C", 0.3333, 0.0, 0.3654], ["C", 0.1667, 0.1667, 0.3654], ["C", 0.3333, 0.5, 0.3654], ["C", 0.5, 0.8333, 0.3654], ["C", 0.5, 0.3333, 0.3654], ["C", 0.6667, 0.6667, 0.3654], ["C", 0.8333, 0.0, 0.3654], ["C", 0.6667, 0.1667, 0.3654], ["C", 0.8333, 0.5, 0.3654], ["C", 0.0, 0.8333, 0.3654], ["C", 0.0, 0.3333, 0.3654], ["H", 0.1667, 0.6667, 0.342], ["H", 0.3333, 0.0, 0.342], ["H", 0.1667, 0.1667, 0.342], ["H", 0.3333, 0.5, 0.342], ["H", 0.5, 0.8333, 0.342], ["H", 0.5, 0.3333, 0.342], ["H", 0.6667, 0.6667, 0.342], ["H", 0.8333, 0.0, 0.342], ["H", 0.6667, 0.1667, 0.342], ["H", 0.8333, 0.5, 0.342], ["H", 0.0, 0.8333, 0.342], ["H", 0.0, 0.3333, 0.342], ["Si", 0.0034, 0.4966, 0.9971], ["Si", 0.1635, 0.8332, 0.9987], ["Si", 0.9973, 0.0003, 0.9957], ["Si", 0.1726, 0.3344, 0.998], ["Si", 0.3554, 0.6643, 0.0031], ["Si", 0.3349, 0.1692, 0.9977], ["Si", 0.4986, 0.5185, 0.0021], ["Si", 0.6448, 0.8112, 0.0047], ["Si", 0.4906, 0.9889, 0.0014], ["Si", 0.6664, 0.3365, 0.9978], ["Si", 0.8315, 0.6685, 0.9994], ["Si", 0.8147, 0.1493, 0.9965], ["C", 0.1748, 0.6659, 0.0103], ["C", 0.3294, 0.0, 0.0132], ["C", 0.1653, 0.1646, 0.0119], ["C", 0.3274, 0.4929, 0.0171], ["C", 0.4983, 0.835, 0.0183], ["C", 0.5004, 0.341, 0.011], ["C", 0.6703, 0.663, 0.0171], ["C", 0.8231, 0.988, 0.0115], ["C", 0.6585, 0.1644, 0.0124], ["C", 0.8373, 0.5012, 0.0117], ["C", 0.9985, 0.8338, 0.0125], ["C", 0.9945, 0.3243, 0.0103], ["Si", 0.1683, 0.6663, 0.0542], ["Si", 0.3321, 0.0003, 0.0547], ["Si", 0.1662, 0.1659, 0.0539], ["Si", 0.3318, 0.4981, 0.0569], ["Si", 0.4998, 0.8341, 0.0577], ["Si", 0.4999, 0.3349, 0.0542], ["Si", 0.6678, 0.666, 0.057], ["Si", 0.832, 0.9981, 0.0542], ["Si", 0.6658, 0.1669, 0.0543], ["Si", 0.8342, 0.5, 0.0541], ["Si", 0.9999, 0.8342, 0.0543], ["Si", 0.9984, 0.3312, 0.0534], ["C", 0.1667, 0.5, 0.0687], ["C", 0.3333, 0.8333, 0.0687], ["C", 0.1667, 1.0, 0.0687], ["C", 0.3333, 0.3333, 0.0687], ["C", 0.5, 0.6667, 0.0687], ["C", 0.5, 0.1667, 0.0687], ["C", 0.6667, 0.5, 0.0687], ["C", 0.8333, 0.8333, 0.0687], ["C", 0.6667, 1.0, 0.0687], ["C", 0.8333, 0.3333, 0.0687], ["C", 0.0, 0.6667, 0.0687], ["C", 0.0, 0.1667, 0.0687], ["Si", 0.1667, 0.5, 0.1102], ["Si", 0.3333, 0.8333, 0.1102], ["Si", 0.1667, 1.0, 0.1102], ["Si", 0.3333, 0.3333, 0.1102], ["Si", 0.5, 0.6667, 0.1102], ["Si", 0.5, 0.1667, 0.1102], ["Si", 0.6667, 0.5, 0.1102], ["Si", 0.8333, 0.8333, 0.1102], ["Si", 0.6667, 1.0, 0.1102], ["Si", 0.8333, 0.3333, 0.1102], ["Si", 0.0, 0.6667, 0.1102], ["Si", 0.0, 0.1667, 0.1102], ["C", 0.1667, 0.6667, 0.124], ["C", 0.3333, 0.0, 0.124], ["C", 0.1667, 0.1667, 0.124], ["C", 0.3333, 0.5, 0.124], ["C", 0.5, 0.8333, 0.124], ["C", 0.5, 0.3333, 0.124], ["C", 0.6667, 0.6667, 0.124], ["C", 0.8333, 0.0, 0.124], ["C", 0.6667, 0.1667, 0.124], ["C", 0.8333, 0.5, 0.124], ["C", 0.0, 0.8333, 0.124], ["C", 0.0, 0.3333, 0.124], ["Si", 0.1667, 0.6667, 0.1653], ["Si", 0.3333, 0.0, 0.1653], ["Si", 0.1667, 0.1667, 0.1653], ["Si", 0.3333, 0.5, 0.1653], ["Si", 0.5, 0.8333, 0.1653], ["Si", 0.5, 0.3333, 0.1653], ["Si", 0.6667, 0.6667, 0.1653], ["Si", 0.8333, 0.0, 0.1653], ["Si", 0.6667, 0.1667, 0.1653], ["Si", 0.8333, 0.5, 0.1653], ["Si", 0.0, 0.8333, 0.1653], ["Si", 0.0, 0.3333, 0.1653], ["C", 1.0, 0.5, 0.1789], ["C", 0.1667, 0.8333, 0.1789], ["C", 0.0, 0.0, 0.1789], ["C", 0.1667, 0.3333, 0.1789], ["C", 0.3333, 0.6667, 0.1789], ["C", 0.3333, 0.1667, 0.1789], ["C", 0.5, 0.5, 0.1789], ["C", 0.6667, 0.8333, 0.1789], ["C", 0.5, 1.0, 0.1789], ["C", 0.6667, 0.3333, 0.1789], ["C", 0.8333, 0.6667, 0.1789], ["C", 0.8333, 0.1667, 0.1789], ["Si", 1.0, 0.5, 0.2204], ["Si", 0.1667, 0.8333, 0.2204], ["Si", 0.0, 0.0, 0.2204], ["Si", 0.1667, 0.3333, 0.2204], ["Si", 0.3333, 0.6667, 0.2204], ["Si", 0.3333, 0.1667, 0.2204], ["Si", 0.5, 0.5, 0.2204], ["Si", 0.6667, 0.8333, 0.2204], ["Si", 0.5, 1.0, 0.2204], ["Si", 0.6667, 0.3333, 0.2204], ["Si", 0.8333, 0.6667, 0.2204], ["Si", 0.8333, 0.1667, 0.2204], ["C", 0.1667, 0.6667, 0.2342], ["C", 0.3333, 0.0, 0.2342], ["C", 0.1667, 0.1667, 0.2342], ["C", 0.3333, 0.5, 0.2342], ["C", 0.5, 0.8333, 0.2342], ["C", 0.5, 0.3333, 0.2342], ["C", 0.6667, 0.6667, 0.2342], ["C", 0.8333, 0.0, 0.2342], ["C", 0.6667, 0.1667, 0.2342], ["C", 0.8333, 0.5, 0.2342], ["C", 0.0, 0.8333, 0.2342], ["C", 0.0, 0.3333, 0.2342], ["H", 0.1667, 0.6667, 0.2576], ["H", 0.3333, 0.0, 0.2576], ["H", 0.1667, 0.1667, 0.2576], ["H", 0.3333, 0.5, 0.2576], ["H", 0.5, 0.8333, 0.2576], ["H", 0.5, 0.3333, 0.2576], ["H", 0.6667, 0.6667, 0.2576], ["H", 0.8333, 0.0, 0.2576], ["H", 0.6667, 0.1667, 0.2576], ["H", 0.8333, 0.5, 0.2576], ["H", 0.0, 0.8333, 0.2576], ["H", 0.0, 0.3333, 0.2576], ["La", 0.1774, 0.012, 0.9294], ["O", 0.4238, 0.166, 0.7591], ["N", 0.5278, 0.5898, 0.7831], ["O", 0.3367, 0.9591, 0.811], ["La", 0.19, 0.1255, 0.7387], ["O", 0.8956, 0.7157, 0.8113], ["La", 0.5438, 0.7195, 0.8694], ["N", 0.6502, 0.261, 0.7026], ["O", 0.6685, 0.3414, 0.9617], ["La", 0.5758, 0.3721, 0.8696], ["N", 0.3786, 0.4305, 0.8585], ["O", 0.0036, 0.3412, 0.6933], ["O", 0.852, 0.6767, 0.6345], ["O", 0.3542, 0.5851, 0.6992], ["N", 0.7024, 0.6167, 0.8934], ["O", 0.3361, 0.7293, 0.8485], ["La", 0.3485, 0.9431, 0.8631], ["La", 0.572, 0.1899, 0.8007], ["O", 0.654, 0.9301, 0.9015], ["La", 0.5481, 0.7876, 0.6687], ["N", 0.5823, 0.4082, 0.8196], ["O", 0.9314, 0.314, 0.8318], ["O", 0.6464, 0.0648, 0.7689], ["O", 0.3441, 0.9264, 0.9136], ["Hf", 0.8441, 0.9042, 0.7186], ["O", 0.543, 0.5009, 0.7169], ["O", 0.9747, 0.66, 0.6909], ["O", 0.2529, 0.3703, 0.7521], ["La", 0.149, 0.4914, 0.8641], ["La", 0.9917, 0.2704, 0.9359], ["La", 0.1474, 0.5999, 0.6729], ["N", 0.0584, 0.2348, 0.8855], ["N", 0.2157, 0.3686, 0.9616], ["O", 0.0342, 0.632, 0.8897], ["N", 0.7406, 0.0073, 0.7015], ["O", 0.7017, 0.9044, 0.8341], ["La", 0.9675, 0.6579, 0.7419], ["Hf", 0.5563, 0.3287, 0.7314], ["O", 0.1451, 0.3262, 0.6357], ["La", 0.2625, 0.7077, 0.794], ["O", 0.3337, 0.6712, 0.6363], ["La", 0.8956, 0.1662, 0.6582], ["La", 0.1257, 0.9656, 0.8046], ["O", 0.3342, 0.1818, 0.6371], ["O", 0.8057, 0.6741, 0.964], ["O", 0.3847, 0.8729, 0.6903], ["La", 0.6875, 0.8769, 0.7838], ["O", 0.9357, 0.0712, 0.7569], ["La", 0.4248, 0.9509, 0.7361], ["Hf", 0.7055, 0.5655, 0.7896], ["N", 0.9897, 0.0069, 0.9581], ["La", 0.7186, 0.5098, 0.6698], ["N", 0.9702, 0.9968, 0.6376], ["La", 0.9196, 0.7308, 0.8626], ["Hf", 0.2025, 0.1992, 0.8636], ["La", 0.7495, 0.8686, 0.9422], ["La", 0.2814, 0.7233, 0.9399], ["Hf", 0.4166, 0.5574, 0.7407], ["O", 0.4651, 0.936, 0.9671], ["O", 0.3498, 0.1701, 0.9619], ["O", 0.7889, 0.3005, 0.9058], ["O", 0.153, 0.8283, 0.9628], ["N", 0.5012, 0.6689, 0.9753], ["O", 0.4323, 0.7537, 0.7562], ["O", 0.1544, 0.8389, 0.639], ["N", 0.0409, 0.9815, 0.7012], ["N", 0.2022, 0.2105, 0.815], ["La", 0.5873, 0.1222, 0.9329], ["O", 0.1782, 0.8631, 0.7578], ["O", 0.7754, 0.7609, 0.6842], ["La", 0.8228, 0.2281, 0.7285], ["O", 0.8072, 0.7622, 0.754], ["N", 0.5842, 0.9935, 0.6361], ["O", 0.3364, 0.5925, 0.9064], ["La", 0.0429, 0.3094, 0.7889], ["La", 0.8471, 0.5301, 0.929], ["N", 0.7794, 0.113, 0.9599], ["N", 0.5175, 0.5191, 0.6414], ["O", 0.0702, 0.5327, 0.7669], ["O", 0.5774, 0.1495, 0.8537], ["N", 0.7279, 0.4298, 0.7615], ["O", 0.9846, 0.4786, 0.6358], ["O", 0.3505, 0.2155, 0.8969], ["Hf", 0.9883, 0.8536, 0.664], ["O", 0.0151, 0.5037, 0.9607], ["La", 0.4684, 0.0999, 0.6651], ["La", 0.7961, 0.1304, 0.8644], ["La", 0.3932, 0.4307, 0.9289], ["O", 0.6585, 0.318, 0.6356], ["O", 0.3627, 0.2101, 0.7028], ["Hf", 0.3828, 0.4189, 0.8142], ["La", 0.3211, 0.3642, 0.6705], ["O", 0.2338, 0.4948, 0.8128], ["N", 0.1269, 0.9706, 0.8584]]}, "structure_after_r2scan": {"lattice_angstrom": [[9.228, 5.328, 0.0], [-9.228, 5.328, 0.0], [0.0, 0.0, 45.704]], "sites_fractional": [["Si", 0.9942, 0.498, 0.6012], ["Si", 0.1679, 0.8358, 0.6025], ["Si", 0.999, 0.0006, 0.5999], ["Si", 0.1672, 0.333, 0.6004], ["Si", 0.333, 0.6664, 0.6002], ["Si", 0.336, 0.1728, 0.6018], ["Si", 0.5067, 0.5082, 0.6047], ["Si", 0.6656, 0.8551, 0.598], ["Si", 0.5206, 0.9951, 0.5983], ["Si", 0.6643, 0.3335, 0.5994], ["Si", 0.8388, 0.6744, 0.5993], ["Si", 0.8223, 0.1585, 0.5929], ["C", 0.1642, 0.6663, 0.5877], ["C", 0.3417, 0.0024, 0.5899], ["C", 0.1678, 0.1672, 0.5865], ["C", 0.3347, 0.5003, 0.5875], ["C", 0.4926, 0.8252, 0.5827], ["C", 0.501, 0.3389, 0.587], ["C", 0.6697, 0.6779, 0.5885], ["C", 0.8372, 0.0022, 0.583], ["C", 0.6649, 0.1709, 0.5834], ["C", 0.8311, 0.5016, 0.5863], ["C", 0.0054, 0.8378, 0.5857], ["C", 0.9962, 0.3307, 0.5871], ["Si", 0.1658, 0.6668, 0.5456], ["Si", 0.3355, 0.0001, 0.546], ["Si", 0.1676, 0.1668, 0.5452], ["Si", 0.3345, 0.4997, 0.5457], ["Si", 0.4976, 0.8308, 0.5431], ["Si", 0.4999, 0.3351, 0.5456], ["Si", 0.6663, 0.6686, 0.5457], ["Si", 0.8346, 0.9998, 0.5428], ["Si", 0.6657, 0.1675, 0.5428], ["Si", 0.8329, 0.5005, 0.545], ["Si", 0.0016, 0.8342, 0.5448], ["Si", 0.9996, 0.3329, 0.5444], ["C", 0.1667, 0.5, 0.5309], ["C", 0.3333, 0.8333, 0.5309], ["C", 0.1667, 1.0, 0.5309], ["C", 0.3333, 0.3333, 0.5309], ["C", 0.5, 0.6667, 0.5309], ["C", 0.5, 0.1667, 0.5309], ["C", 0.6667, 0.5, 0.5309], ["C", 0.8333, 0.8333, 0.5309], ["C", 0.6667, 1.0, 0.5309], ["C", 0.8333, 0.3333, 0.5309], ["C", 0.0, 0.6667, 0.5309], ["C", 0.0, 0.1667, 0.5309], ["Si", 0.1667, 0.5, 0.4894], ["Si", 0.3333, 0.8333, 0.4894], ["Si", 0.1667, 1.0, 0.4894], ["Si", 0.3333, 0.3333, 0.4894], ["Si", 0.5, 0.6667, 0.4894], ["Si", 0.5, 0.1667, 0.4894], ["Si", 0.6667, 0.5, 0.4894], ["Si", 0.8333, 0.8333, 0.4894], ["Si", 0.6667, 1.0, 0.4894], ["Si", 0.8333, 0.3333, 0.4894], ["Si", 0.0, 0.6667, 0.4894], ["Si", 0.0, 0.1667, 0.4894], ["C", 0.1667, 0.6667, 0.4756], ["C", 0.3333, 0.0, 0.4756], ["C", 0.1667, 0.1667, 0.4756], ["C", 0.3333, 0.5, 0.4756], ["C", 0.5, 0.8333, 0.4756], ["C", 0.5, 0.3333, 0.4756], ["C", 0.6667, 0.6667, 0.4756], ["C", 0.8333, 0.0, 0.4756], ["C", 0.6667, 0.1667, 0.4756], ["C", 0.8333, 0.5, 0.4756], ["C", 0.0, 0.8333, 0.4756], ["C", 0.0, 0.3333, 0.4756], ["Si", 0.1667, 0.6667, 0.4343], ["Si", 0.3333, 0.0, 0.4343], ["Si", 0.1667, 0.1667, 0.4343], ["Si", 0.3333, 0.5, 0.4343], ["Si", 0.5, 0.8333, 0.4343], ["Si", 0.5, 0.3333, 0.4343], ["Si", 0.6667, 0.6667, 0.4343], ["Si", 0.8333, 0.0, 0.4343], ["Si", 0.6667, 0.1667, 0.4343], ["Si", 0.8333, 0.5, 0.4343], ["Si", 0.0, 0.8333, 0.4343], ["Si", 0.0, 0.3333, 0.4343], ["C", 1.0, 0.5, 0.4207], ["C", 0.1667, 0.8333, 0.4207], ["C", 0.0, 0.0, 0.4207], ["C", 0.1667, 0.3333, 0.4207], ["C", 0.3333, 0.6667, 0.4207], ["C", 0.3333, 0.1667, 0.4207], ["C", 0.5, 0.5, 0.4207], ["C", 0.6667, 0.8333, 0.4207], ["C", 0.5, 1.0, 0.4207], ["C", 0.6667, 0.3333, 0.4207], ["C", 0.8333, 0.6667, 0.4207], ["C", 0.8333, 0.1667, 0.4207], ["Si", 1.0, 0.5, 0.3792], ["Si", 0.1667, 0.8333, 0.3792], ["Si", 0.0, 0.0, 0.3792], ["Si", 0.1667, 0.3333, 0.3792], ["Si", 0.3333, 0.6667, 0.3792], ["Si", 0.3333, 0.1667, 0.3792], ["Si", 0.5, 0.5, 0.3792], ["Si", 0.6667, 0.8333, 0.3792], ["Si", 0.5, 1.0, 0.3792], ["Si", 0.6667, 0.3333, 0.3792], ["Si", 0.8333, 0.6667, 0.3792], ["Si", 0.8333, 0.1667, 0.3792], ["C", 0.1667, 0.6667, 0.3654], ["C", 0.3333, 0.0, 0.3654], ["C", 0.1667, 0.1667, 0.3654], ["C", 0.3333, 0.5, 0.3654], ["C", 0.5, 0.8333, 0.3654], ["C", 0.5, 0.3333, 0.3654], ["C", 0.6667, 0.6667, 0.3654], ["C", 0.8333, 0.0, 0.3654], ["C", 0.6667, 0.1667, 0.3654], ["C", 0.8333, 0.5, 0.3654], ["C", 0.0, 0.8333, 0.3654], ["C", 0.0, 0.3333, 0.3654], ["H", 0.1667, 0.6667, 0.342], ["H", 0.3333, 0.0, 0.342], ["H", 0.1667, 0.1667, 0.342], ["H", 0.3333, 0.5, 0.342], ["H", 0.5, 0.8333, 0.342], ["H", 0.5, 0.3333, 0.342], ["H", 0.6667, 0.6667, 0.342], ["H", 0.8333, 0.0, 0.342], ["H", 0.6667, 0.1667, 0.342], ["H", 0.8333, 0.5, 0.342], ["H", 0.0, 0.8333, 0.342], ["H", 0.0, 0.3333, 0.342], ["Si", 0.0047, 0.4965, 0.9977], ["Si", 0.1634, 0.8321, 0.9986], ["Si", 0.9997, 0.0003, 0.9959], ["Si", 0.1753, 0.3358, 0.9982], ["Si", 0.355, 0.664, 0.0032], ["Si", 0.3358, 0.1681, 0.9981], ["Si", 0.4998, 0.5193, 0.0028], ["Si", 0.6457, 0.811, 0.0049], ["Si", 0.4909, 0.9876, 0.0011], ["Si", 0.6666, 0.3363, 0.9978], ["Si", 0.8312, 0.6682, 1.0], ["Si", 0.8174, 0.1507, 0.9966], ["C", 0.1744, 0.6656, 0.0107], ["C", 0.3299, 0.9987, 0.0132], ["C", 0.167, 0.1651, 0.012], ["C", 0.3282, 0.4934, 0.0174], ["C", 0.4987, 0.8345, 0.0182], ["C", 0.5009, 0.3404, 0.0112], ["C", 0.6713, 0.6636, 0.0175], ["C", 0.8253, 0.9889, 0.0116], ["C", 0.6594, 0.1639, 0.0121], ["C", 0.8375, 0.5007, 0.0118], ["C", 0.9994, 0.8334, 0.0127], ["C", 0.9965, 0.325, 0.0106], ["Si", 0.1688, 0.6664, 0.0542], ["Si", 0.3321, 0.0, 0.0546], ["Si", 0.1664, 0.1658, 0.0539], ["Si", 0.3317, 0.4981, 0.0569], ["Si", 0.4998, 0.834, 0.0576], ["Si", 0.4999, 0.3353, 0.0542], ["Si", 0.6681, 0.6661, 0.0572], ["Si", 0.8318, 0.9974, 0.0542], ["Si", 0.6655, 0.1666, 0.0541], ["Si", 0.8343, 0.4999, 0.0541], ["Si", 0.0001, 0.8341, 0.0542], ["Si", 0.9987, 0.331, 0.0534], ["C", 0.1667, 0.5, 0.0687], ["C", 0.3333, 0.8333, 0.0687], ["C", 0.1667, 1.0, 0.0687], ["C", 0.3333, 0.3333, 0.0687], ["C", 0.5, 0.6667, 0.0687], ["C", 0.5, 0.1667, 0.0687], ["C", 0.6667, 0.5, 0.0687], ["C", 0.8333, 0.8333, 0.0687], ["C", 0.6667, 1.0, 0.0687], ["C", 0.8333, 0.3333, 0.0687], ["C", 0.0, 0.6667, 0.0687], ["C", 0.0, 0.1667, 0.0687], ["Si", 0.1667, 0.5, 0.1102], ["Si", 0.3333, 0.8333, 0.1102], ["Si", 0.1667, 1.0, 0.1102], ["Si", 0.3333, 0.3333, 0.1102], ["Si", 0.5, 0.6667, 0.1102], ["Si", 0.5, 0.1667, 0.1102], ["Si", 0.6667, 0.5, 0.1102], ["Si", 0.8333, 0.8333, 0.1102], ["Si", 0.6667, 1.0, 0.1102], ["Si", 0.8333, 0.3333, 0.1102], ["Si", 0.0, 0.6667, 0.1102], ["Si", 0.0, 0.1667, 0.1102], ["C", 0.1667, 0.6667, 0.124], ["C", 0.3333, 0.0, 0.124], ["C", 0.1667, 0.1667, 0.124], ["C", 0.3333, 0.5, 0.124], ["C", 0.5, 0.8333, 0.124], ["C", 0.5, 0.3333, 0.124], ["C", 0.6667, 0.6667, 0.124], ["C", 0.8333, 0.0, 0.124], ["C", 0.6667, 0.1667, 0.124], ["C", 0.8333, 0.5, 0.124], ["C", 0.0, 0.8333, 0.124], ["C", 0.0, 0.3333, 0.124], ["Si", 0.1667, 0.6667, 0.1653], ["Si", 0.3333, 0.0, 0.1653], ["Si", 0.1667, 0.1667, 0.1653], ["Si", 0.3333, 0.5, 0.1653], ["Si", 0.5, 0.8333, 0.1653], ["Si", 0.5, 0.3333, 0.1653], ["Si", 0.6667, 0.6667, 0.1653], ["Si", 0.8333, 0.0, 0.1653], ["Si", 0.6667, 0.1667, 0.1653], ["Si", 0.8333, 0.5, 0.1653], ["Si", 0.0, 0.8333, 0.1653], ["Si", 0.0, 0.3333, 0.1653], ["C", 1.0, 0.5, 0.1789], ["C", 0.1667, 0.8333, 0.1789], ["C", 0.0, 0.0, 0.1789], ["C", 0.1667, 0.3333, 0.1789], ["C", 0.3333, 0.6667, 0.1789], ["C", 0.3333, 0.1667, 0.1789], ["C", 0.5, 0.5, 0.1789], ["C", 0.6667, 0.8333, 0.1789], ["C", 0.5, 1.0, 0.1789], ["C", 0.6667, 0.3333, 0.1789], ["C", 0.8333, 0.6667, 0.1789], ["C", 0.8333, 0.1667, 0.1789], ["Si", 1.0, 0.5, 0.2204], ["Si", 0.1667, 0.8333, 0.2204], ["Si", 0.0, 0.0, 0.2204], ["Si", 0.1667, 0.3333, 0.2204], ["Si", 0.3333, 0.6667, 0.2204], ["Si", 0.3333, 0.1667, 0.2204], ["Si", 0.5, 0.5, 0.2204], ["Si", 0.6667, 0.8333, 0.2204], ["Si", 0.5, 1.0, 0.2204], ["Si", 0.6667, 0.3333, 0.2204], ["Si", 0.8333, 0.6667, 0.2204], ["Si", 0.8333, 0.1667, 0.2204], ["C", 0.1667, 0.6667, 0.2342], ["C", 0.3333, 0.0, 0.2342], ["C", 0.1667, 0.1667, 0.2342], ["C", 0.3333, 0.5, 0.2342], ["C", 0.5, 0.8333, 0.2342], ["C", 0.5, 0.3333, 0.2342], ["C", 0.6667, 0.6667, 0.2342], ["C", 0.8333, 0.0, 0.2342], ["C", 0.6667, 0.1667, 0.2342], ["C", 0.8333, 0.5, 0.2342], ["C", 0.0, 0.8333, 0.2342], ["C", 0.0, 0.3333, 0.2342], ["H", 0.1667, 0.6667, 0.2576], ["H", 0.3333, 0.0, 0.2576], ["H", 0.1667, 0.1667, 0.2576], ["H", 0.3333, 0.5, 0.2576], ["H", 0.5, 0.8333, 0.2576], ["H", 0.5, 0.3333, 0.2576], ["H", 0.6667, 0.6667, 0.2576], ["H", 0.8333, 0.0, 0.2576], ["H", 0.6667, 0.1667, 0.2576], ["H", 0.8333, 0.5, 0.2576], ["H", 0.0, 0.8333, 0.2576], ["H", 0.0, 0.3333, 0.2576], ["La", 0.1871, 0.0155, 0.9294], ["O", 0.4438, 0.1705, 0.7583], ["N", 0.5496, 0.5999, 0.7833], ["O", 0.3548, 0.9658, 0.8109], ["La", 0.2072, 0.1253, 0.738], ["O", 0.9194, 0.7213, 0.8117], ["La", 0.5727, 0.7341, 0.8692], ["N", 0.6651, 0.2671, 0.7022], ["O", 0.6693, 0.3436, 0.9617], ["La", 0.5979, 0.3829, 0.8701], ["N", 0.3965, 0.4363, 0.8587], ["O", 0.0279, 0.3483, 0.6931], ["O", 0.8595, 0.682, 0.6346], ["O", 0.373, 0.5973, 0.6997], ["N", 0.7383, 0.6354, 0.8924], ["O", 0.3577, 0.7386, 0.8487], ["La", 0.3731, 0.9555, 0.8629], ["La", 0.5919, 0.2003, 0.8003], ["O", 0.6773, 0.9438, 0.9003], ["La", 0.5645, 0.7835, 0.6698], ["N", 0.606, 0.4196, 0.8202], ["O", 0.96, 0.3302, 0.8324], ["O", 0.6717, 0.0781, 0.7686], ["O", 0.3554, 0.9339, 0.9134], ["Hf", 0.8617, 0.9126, 0.7187], ["O", 0.5592, 0.5062, 0.7162], ["O", 0.9909, 0.6658, 0.6908], ["O", 0.2771, 0.3757, 0.752], ["La", 0.1799, 0.4977, 0.8643], ["La", 0.9986, 0.2723, 0.9358], ["La", 0.1591, 0.6035, 0.6717], ["N", 0.0821, 0.2425, 0.8868], ["N", 0.2197, 0.3712, 0.9617], ["O", 0.0721, 0.6378, 0.8958], ["N", 0.7569, 0.0137, 0.7018], ["O", 0.7177, 0.9222, 0.8333], ["La", 0.9887, 0.6656, 0.7419], ["Hf", 0.5743, 0.3358, 0.7314], ["O", 0.1561, 0.3314, 0.6362], ["La", 0.2897, 0.7192, 0.7945], ["O", 0.3497, 0.6845, 0.6358], ["La", 0.9167, 0.1664, 0.6589], ["La", 0.1421, 0.971, 0.8046], ["O", 0.3365, 0.182, 0.6376], ["O", 0.8029, 0.6734, 0.9648], ["O", 0.413, 0.8916, 0.688], ["La", 0.7118, 0.8892, 0.7837], ["O", 0.9565, 0.0754, 0.7564], ["La", 0.4506, 0.9598, 0.735], ["Hf", 0.7279, 0.5748, 0.7897], ["N", 0.9947, 0.0067, 0.9581], ["La", 0.7331, 0.5128, 0.669], ["N", 0.9712, 0.9945, 0.6365], ["La", 0.9534, 0.7251, 0.863], ["Hf", 0.2215, 0.2019, 0.8641], ["La", 0.7589, 0.87, 0.9417], ["La", 0.2754, 0.7201, 0.9372], ["Hf", 0.4383, 0.565, 0.7411], ["O", 0.4683, 0.9356, 0.9669], ["O", 0.3524, 0.1705, 0.9622], ["O", 0.7943, 0.3093, 0.9055], ["O", 0.1523, 0.8268, 0.9627], ["N", 0.5033, 0.666, 0.9763], ["O", 0.456, 0.7644, 0.7561], ["O", 0.1593, 0.8398, 0.6388], ["N", 0.0534, 0.9973, 0.6993], ["N", 0.2229, 0.2167, 0.8159], ["La", 0.595, 0.1246, 0.9333], ["O", 0.1965, 0.8766, 0.7558], ["O", 0.7887, 0.7646, 0.6851], ["La", 0.842, 0.2372, 0.7281], ["O", 0.8297, 0.7698, 0.7544], ["N", 0.6484, 0.9828, 0.6262], ["O", 0.3674, 0.6063, 0.907], ["La", 0.0656, 0.3227, 0.7888], ["La", 0.856, 0.5354, 0.9309], ["N", 0.7868, 0.118, 0.9599], ["N", 0.524, 0.5194, 0.6423], ["O", 0.0942, 0.5453, 0.7678], ["O", 0.5991, 0.163, 0.8531], ["N", 0.7435, 0.4347, 0.7616], ["O", 0.9848, 0.4813, 0.6366], ["O", 0.3713, 0.2185, 0.8965], ["Hf", 0.9993, 0.8593, 0.6632], ["O", 0.0176, 0.5019, 0.9613], ["La", 0.4802, 0.1132, 0.6651], ["La", 0.8158, 0.1455, 0.8641], ["La", 0.4, 0.4317, 0.9301], ["O", 0.6609, 0.3101, 0.6349], ["O", 0.3817, 0.2131, 0.7016], ["Hf", 0.4038, 0.4255, 0.8145], ["La", 0.3296, 0.3691, 0.6715], ["O", 0.2587, 0.5041, 0.8127], ["N", 0.1434, 0.9721, 0.8591]]}, "definitions": "The barrier for holes is the channel's valence edge less the insulator's, and that for electrons is the insulator's conduction edge less the channel's. By our own rule, the glass's valence edge passes over one filled level for every 20 anions, which in oxides usually puts it 0.2 to 0.7 eV under the highest, and with nitrogen can put it further. Its conduction edge passes over up to as many empty levels that are spread over fewer than ten atoms.", "run_times": ["r²SCAN and HSE06 on the channel's crystal (8 atoms): 8 s on 16 vCPUs (Intel Xeon).", "melt, quench and vibrations of the glass with PET-MAD, 6 runs (96 atoms): 1,266 to 2,135 s each on 4 vCPUs (AMD EPYC).", "r²SCAN relaxation of the glass in the DFT code, 6 runs (96 atoms): 408 to 1,377 s each on 16 vCPUs (Intel Xeon).", "levels of the glass in the DFT code, once with HSE06 and twice with dielectric-dependent PBE0, 6 runs (96 atoms): 496 to 1,705 s each on 16 vCPUs (Intel Xeon).", "melt and quench of the insulator on the channel with PET-MAD, 10 runs (262 atoms): 794 to 2,759 s each on 16 vCPUs (AMD EPYC, Intel Xeon).", "r²SCAN relaxation of the stack in the DFT code, 10 runs (358 atoms): 247 to 1,007 s each on 16 vCPUs (Intel Xeon)."]}